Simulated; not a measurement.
{"formula": "Ba5P4", "space_group": "Cmce", "property": "surface energy and band edges", "of": {"face": "(0 0 1)", "termination": "2 Ba, with P at 0.57 Å beneath it as cut"}, "method": {"name": "r²SCAN+rVV10 on a slab, with HSE06 for the band edges that are marked so", "program": "dft", "known_error": "In our tests on ten faces, ionisation energies were on average 0.4 eV off in HSE06 and 0.8 in r²SCAN, and up to 1.1 and 1.7 too low (MgO), and seven faces' affinities 0.3 and 0.4 eV off on average, and up to 0.9 and 1.2; the surface energy is untested."}, "notes": ["The band edges are the crystal's own, and leave out the face's states in the gap.", "The cut breaks 14.5 Ba–P (3.27 to 3.72 Å) bonds per nm², for the two new faces together.", "The slab is bare and stoichiometric. A learned potential (PET-OMat) chose its cut and starting positions, from which r²SCAN+rVV10 relaxed it, with its middle held. A reconstruction may have been missed.", "The remaining notes are on the crystal's structure and ground state.", "The gap in r²SCAN+rVV10 is typically 20 to 30% too narrow, by our tests."], "caution": "Some of these results are doubtful; see the notes after them.", "structure": {"cell": {"a": 16.526, "b": 8.346, "c": 8.429}, "sites": [["Ba", "4a", 0, 0, 0], ["Ba", "16g", 0.1471, 0.1686, 0.3359], ["P", "8d", 0.1975, 0, 0], ["P", "8f", 0, 0.0977, 0.5961]], "relaxed_in": "r²SCAN+rVV10", "starting_structure": "a calculated one from the Materials Project", "slab": {"atoms": 54, "thickness_A": 25.3, "surface_cell": {"a": 8.35, "b": 9.26, "gamma": 116.8}}}, "values": {"surface_energy_J_per_m2": 0.55, "ionisation_energy_eV": 2.01, "electron_affinity_eV": 0.88, "ionisation_energy_hse06_eV": 2.1, "electron_affinity_hse06_eV": 0.56, "gap_at_face_eV": 0.77, "empty_surface_states_below_conduction_bottom_eV": 0.35, "tensile_surface_stress_averaged_over_directions_N_per_m": 0.3, "outer_atoms_move_out_from_slab_middle_A": {"Ba": -0.2}}, "ground_state": {"method": "r²SCAN+rVV10", "program": "dft", "energy_above_hull_meV_per_atom": 0, "magnetic_order": "none"}, "notes_on_the_results": {"notes": ["The lowest of the face's empty states lies only 1.24 eV under the vacuum level, and so may reach well outside the face."]}, "run_times": {"this_property": ["The learned potential PET-OMat, first guess at the structure, which DFT may not use (18 atoms): 14 s on 4 vCPUs (AMD EPYC).", "The learned potential PET-OMat, screening and relaxations of candidate slabs, 3 runs (at most 128 atoms): from 41 s (1 face) to 5.0 min (13 faces) on 16 vCPUs (Intel Xeon), summing to 7.7 min.", "r²SCAN+rVV10 relaxation in a fixed cell, 5 runs (cell with vacuum): from 25 s (36 atoms, 4 k-points, 5 steps) to 68 s (54 atoms, 9 k-points, 6 steps) on 16 vCPUs (AMD EPYC), summing to 3.2 min.", "r²SCAN+rVV10 single point, 7 runs: from 9 s (18 atoms, 4×4×4 k-mesh) to 45 s (54 atoms, 16 k-points, cell with vacuum) on 16 vCPUs (AMD EPYC), summing to 3.0 min.", "r²SCAN+rVV10 single point, 3 runs: from 17 s (18 atoms, 36 k-points) to 38 s (36 atoms, 4 k-points, cell with vacuum) on 4 vCPUs (AMD EPYC), summing to 91 s.", "r²SCAN+rVV10 single point with band energies, 2 runs (54 atoms, 16 k-points, cell with vacuum): 80 s (bands at 16 k-points) and 1.8 min (bands at 15 k-points) on 16 vCPUs (AMD EPYC).", "r²SCAN+rVV10 single point with band energies, 2 runs (18 atoms, bands at 1 k-point): 13 s (36 k-points) and 13 s (3×3×3 k-mesh) on 4 vCPUs (AMD EPYC).", "HSE06 single point with band energies (18 atoms, 36 k-points, bands at 5 k-points): 35 s on 32 vCPUs (AMD EPYC).", "HSE06 single point, 2 runs (36 atoms, 4 k-points, cell with vacuum): 7.8 to 13 min each on 16 vCPUs (AMD EPYC).", "Together these used 11 vCPU-hours.", "These runs were for 3 cuts of its faces together."]}}